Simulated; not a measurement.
{"material": "amorphous Ge₀.₆Mg₀.₄O₁.₆ on GaN", "family": "amorphous insulators on GaN and silicon carbide", "design": {"channel": "GaN", "host": "Ge", "guest": "Mg", "share": 0.4, "nitrogen": 0}, "what": "one periodic stack of amorphous Ge₀.₆Mg₀.₄O₁.₆ and GaN(0001), with two interfaces", "formula": "Ga120Mg19Ge29H18N120O86", "method": "Quenched from the melt with the learned potential PET-MAD, and partly relaxed in r²SCAN with the channel's inner planes held. The barriers use this stack's line-up, HSE06 edges for the channel, and dielectric-dependent PBE0 edges for the vibrating glass. The channel is two mirrored halves, whose backs are capped with hydrogen and face each other across a gap.", "check_against_measurements": {"summary": "Barriers for holes were compared with 18 photoemission values from three groups, mostly of simple oxides on GaN. A change of insulator within one group's values was 0.63 eV off, against 1.03 eV for predicting no change, but among the metal oxides alone it was hardly better than predicting no change. Barriers for electrons failed the same check (1.6 eV off, no better than no change), and oxynitrides, the interface's own dipole and the other properties are unchecked.", "properties": {"barrier for holes": {"bar": "missed, with an error in a change of 0.63 eV, where 0.5 was allowed and predicting no change gives 1.03", "least_change_taken_as_resolved": "0.65 eV"}}, "failed": {"barrier for electrons": "an error in a change of 1.63 eV, against a bar of 0.50 and 1.60 for predicting no change"}}, "caveats": ["The hybrid's gaps of these glasses can miss those of real films by about 2 eV either way. Silica's is 9.9 eV against a measured 8.9 (Afanas'ev and Stesmans, 2000), and MgO's barriers on GaN are 2.3 eV for holes and 0.1 for electrons, against a measured 1.2 and 2.8 (Supardan and colleagues, 2019)."], "caution": "Some of these results are doubtful; see the notes after them.", "quench_ps": 13.8, "barriers_ev": {"electrons": 1.771, "holes": 1.176}, "r2scan_gap_at_one_k_point_ev": 1.903, "largest_force_left_ev_angstrom": 0.056, "structure_from_learned_potential": {"lattice_angstrom": [[9.567, 5.524, 0.0], [-9.567, 5.524, 0.0], [0.0, 0.0, 47.379]], "sites_fractional": [["Ga", 0.9953, 0.4941, 0.5892], ["Ga", 0.164, 0.8334, 0.5924], ["Ga", 0.9953, 0.9978, 0.592], ["Ga", 0.1658, 0.3327, 0.5935], ["Ga", 0.327, 0.6637, 0.5917], ["Ga", 0.3292, 0.1648, 0.5941], ["Ga", 0.494, 0.4977, 0.5919], ["Ga", 0.6688, 0.8332, 0.5889], ["Ga", 0.5011, 0.9956, 0.5932], ["Ga", 0.6653, 0.3292, 0.5912], ["Ga", 0.8271, 0.6572, 0.5932], ["Ga", 0.8322, 0.1632, 0.5919], ["N", 0.1621, 0.6669, 0.5783], ["N", 0.3347, 0.0009, 0.5801], ["N", 0.1638, 0.1642, 0.5797], ["N", 0.3287, 0.4987, 0.5784], ["N", 0.4973, 0.8285, 0.5787], ["N", 0.4951, 0.3296, 0.5798], ["N", 0.6635, 0.6608, 0.5787], ["N", 0.8348, 0.9999, 0.577], ["N", 0.664, 0.1608, 0.5785], ["N", 0.83, 0.4971, 0.5772], ["N", 0.9932, 0.8291, 0.58], ["N", 1.0, 0.3281, 0.5783], ["Ga", 0.1663, 0.6671, 0.5371], ["Ga", 0.3342, 0.0008, 0.5381], ["Ga", 0.1665, 0.1667, 0.5379], ["Ga", 0.3325, 0.4998, 0.5374], ["Ga", 0.4993, 0.8329, 0.5373], ["Ga", 0.4992, 0.3325, 0.5379], ["Ga", 0.6665, 0.6652, 0.5373], ["Ga", 0.8343, 0.0008, 0.5365], ["Ga", 0.6664, 0.1656, 0.5375], ["Ga", 0.8327, 0.5, 0.5368], ["Ga", 0.9986, 0.8324, 0.5379], ["Ga", 0.0003, 0.3319, 0.5373], ["N", 0.0, 0.5, 0.5239], ["N", 0.1667, 0.8333, 0.5239], ["N", 0.0, 0.0, 0.5239], ["N", 0.1667, 0.3333, 0.5239], ["N", 0.3333, 0.6667, 0.5239], ["N", 0.3333, 0.1667, 0.5239], ["N", 0.5, 0.5, 0.5239], ["N", 0.6667, 0.8333, 0.5239], ["N", 0.5, 0.0, 0.5239], ["N", 0.6667, 0.3333, 0.5239], ["N", 0.8333, 0.6667, 0.5239], ["N", 0.8333, 0.1667, 0.5239], ["Ga", 0.0, 0.5, 0.4826], ["Ga", 0.1667, 0.8333, 0.4826], ["Ga", 0.0, 0.0, 0.4826], ["Ga", 0.1667, 0.3333, 0.4826], ["Ga", 0.3333, 0.6667, 0.4826], ["Ga", 0.3333, 0.1667, 0.4826], ["Ga", 0.5, 0.5, 0.4826], ["Ga", 0.6667, 0.8333, 0.4826], ["Ga", 0.5, 0.0, 0.4826], ["Ga", 0.6667, 0.3333, 0.4826], ["Ga", 0.8333, 0.6667, 0.4826], ["Ga", 0.8333, 0.1667, 0.4826], ["N", 0.1667, 0.6667, 0.4691], ["N", 0.3333, 1.0, 0.4691], ["N", 0.1667, 0.1667, 0.4691], ["N", 0.3333, 0.5, 0.4691], ["N", 0.5, 0.8333, 0.4691], ["N", 0.5, 0.3333, 0.4691], ["N", 0.6667, 0.6667, 0.4691], ["N", 0.8333, 1.0, 0.4691], ["N", 0.6667, 0.1667, 0.4691], ["N", 0.8333, 0.5, 0.4691], ["N", 0.0, 0.8333, 0.4691], ["N", 1.0, 0.3333, 0.4691], ["Ga", 0.1667, 0.6667, 0.4277], ["Ga", 0.3333, 1.0, 0.4277], ["Ga", 0.1667, 0.1667, 0.4277], ["Ga", 0.3333, 0.5, 0.4277], ["Ga", 0.5, 0.8333, 0.4277], ["Ga", 0.5, 0.3333, 0.4277], ["Ga", 0.6667, 0.6667, 0.4277], ["Ga", 0.8333, 1.0, 0.4277], ["Ga", 0.6667, 0.1667, 0.4277], ["Ga", 0.8333, 0.5, 0.4277], ["Ga", 0.0, 0.8333, 0.4277], ["Ga", 1.0, 0.3333, 0.4277], ["N", 0.0, 0.5, 0.4142], ["N", 0.1667, 0.8333, 0.4142], ["N", 0.0, 0.0, 0.4142], ["N", 0.1667, 0.3333, 0.4142], ["N", 0.3333, 0.6667, 0.4142], ["N", 0.3333, 0.1667, 0.4142], ["N", 0.5, 0.5, 0.4142], ["N", 0.6667, 0.8333, 0.4142], ["N", 0.5, 0.0, 0.4142], ["N", 0.6667, 0.3333, 0.4142], ["N", 0.8333, 0.6667, 0.4142], ["N", 0.8333, 0.1667, 0.4142], ["Ga", 0.0, 0.5, 0.3729], ["Ga", 0.1667, 0.8333, 0.3729], ["Ga", 0.0, 0.0, 0.3729], ["Ga", 0.1667, 0.3333, 0.3729], ["Ga", 0.3333, 0.6667, 0.3729], ["Ga", 0.3333, 0.1667, 0.3729], ["Ga", 0.5, 0.5, 0.3729], ["Ga", 0.6667, 0.8333, 0.3729], ["Ga", 0.5, 0.0, 0.3729], ["Ga", 0.6667, 0.3333, 0.3729], ["Ga", 0.8333, 0.6667, 0.3729], ["Ga", 0.8333, 0.1667, 0.3729], ["N", 0.1667, 0.6667, 0.3594], ["N", 0.3333, 1.0, 0.3594], ["N", 0.1667, 0.1667, 0.3594], ["N", 0.3333, 0.5, 0.3594], ["N", 0.5, 0.8333, 0.3594], ["N", 0.5, 0.3333, 0.3594], ["N", 0.6667, 0.6667, 0.3594], ["N", 0.8333, 1.0, 0.3594], ["N", 0.6667, 0.1667, 0.3594], ["N", 0.8333, 0.5, 0.3594], ["N", 0.0, 0.8333, 0.3594], ["N", 1.0, 0.3333, 0.3594], ["H", 0.3333, 1.0, 0.3379], ["H", 0.1667, 0.1667, 0.3379], ["H", 0.3333, 0.5, 0.3379], ["H", 0.5, 0.8333, 0.3379], ["H", 0.6667, 0.6667, 0.3379], ["H", 0.6667, 0.1667, 0.3379], ["H", 0.8333, 0.5, 0.3379], ["H", 0.0, 0.8333, 0.3379], ["H", 1.0, 0.3333, 0.3379], ["Ga", 0.0066, 0.508, 0.9984], ["Ga", 0.1682, 0.8403, 0.9985], ["Ga", 0.0027, 0.0078, 0.9984], ["Ga", 0.1716, 0.3392, 0.0009], ["Ga", 0.3357, 0.6687, 0.0], ["Ga", 0.3359, 0.1744, 0.0006], ["Ga", 0.5039, 0.5034, 0.0029], ["Ga", 0.6718, 0.8353, 0.9996], ["Ga", 0.5048, 0.0044, 0.0065], ["Ga", 0.6702, 0.3397, 0.9989], ["Ga", 0.839, 0.6712, 0.9987], ["Ga", 0.8431, 0.1705, 0.9977], ["N", 0.173, 0.6759, 0.013], ["N", 0.3364, 0.005, 0.0126], ["N", 0.1703, 0.1713, 0.0143], ["N", 0.338, 0.5055, 0.0146], ["N", 0.503, 0.8361, 0.0135], ["N", 0.5035, 0.3361, 0.0144], ["N", 0.6727, 0.6693, 0.0138], ["N", 0.8344, 0.0015, 0.0133], ["N", 0.6735, 0.1721, 0.0119], ["N", 0.8378, 0.5029, 0.0127], ["N", 0.0035, 0.8408, 0.013], ["N", 0.003, 0.3409, 0.0133], ["Ga", 0.1671, 0.6676, 0.0543], ["Ga", 0.3315, 0.0, 0.0552], ["Ga", 0.1664, 0.1669, 0.0549], ["Ga", 0.3333, 0.5001, 0.0553], ["Ga", 0.5004, 0.8317, 0.0553], ["Ga", 0.5006, 0.3335, 0.0552], ["Ga", 0.6686, 0.6674, 0.0548], ["Ga", 0.834, 0.0004, 0.0542], ["Ga", 0.6704, 0.1697, 0.0547], ["Ga", 0.8346, 0.5009, 0.054], ["Ga", 0.0, 0.8346, 0.0541], ["Ga", 0.0002, 0.3347, 0.0543], ["N", 0.0, 0.5, 0.0683], ["N", 0.1667, 0.8333, 0.0683], ["N", 0.0, 0.0, 0.0683], ["N", 0.1667, 0.3333, 0.0683], ["N", 0.3333, 0.6667, 0.0683], ["N", 0.3333, 0.1667, 0.0683], ["N", 0.5, 0.5, 0.0683], ["N", 0.6667, 0.8333, 0.0683], ["N", 0.5, 0.0, 0.0683], ["N", 0.6667, 0.3333, 0.0683], ["N", 0.8333, 0.6667, 0.0683], ["N", 0.8333, 0.1667, 0.0683], ["Ga", 0.0, 0.5, 0.1096], ["Ga", 0.1667, 0.8333, 0.1096], ["Ga", 0.0, 0.0, 0.1096], ["Ga", 0.1667, 0.3333, 0.1096], ["Ga", 0.3333, 0.6667, 0.1096], ["Ga", 0.3333, 0.1667, 0.1096], ["Ga", 0.5, 0.5, 0.1096], ["Ga", 0.6667, 0.8333, 0.1096], ["Ga", 0.5, 0.0, 0.1096], ["Ga", 0.6667, 0.3333, 0.1096], ["Ga", 0.8333, 0.6667, 0.1096], ["Ga", 0.8333, 0.1667, 0.1096], ["N", 0.1667, 0.6667, 0.1231], ["N", 0.3333, 1.0, 0.1231], ["N", 0.1667, 0.1667, 0.1231], ["N", 0.3333, 0.5, 0.1231], ["N", 0.5, 0.8333, 0.1231], ["N", 0.5, 0.3333, 0.1231], ["N", 0.6667, 0.6667, 0.1231], ["N", 0.8333, 1.0, 0.1231], ["N", 0.6667, 0.1667, 0.1231], ["N", 0.8333, 0.5, 0.1231], ["N", 0.0, 0.8333, 0.1231], ["N", 1.0, 0.3333, 0.1231], ["Ga", 0.1667, 0.6667, 0.1645], ["Ga", 0.3333, 1.0, 0.1645], ["Ga", 0.1667, 0.1667, 0.1645], ["Ga", 0.3333, 0.5, 0.1645], ["Ga", 0.5, 0.8333, 0.1645], ["Ga", 0.5, 0.3333, 0.1645], ["Ga", 0.6667, 0.6667, 0.1645], ["Ga", 0.8333, 1.0, 0.1645], ["Ga", 0.6667, 0.1667, 0.1645], ["Ga", 0.8333, 0.5, 0.1645], ["Ga", 0.0, 0.8333, 0.1645], ["Ga", 1.0, 0.3333, 0.1645], ["N", 0.0, 0.5, 0.178], ["N", 0.1667, 0.8333, 0.178], ["N", 0.0, 0.0, 0.178], ["N", 0.1667, 0.3333, 0.178], ["N", 0.3333, 0.6667, 0.178], ["N", 0.3333, 0.1667, 0.178], ["N", 0.5, 0.5, 0.178], ["N", 0.6667, 0.8333, 0.178], ["N", 0.5, 0.0, 0.178], ["N", 0.6667, 0.3333, 0.178], ["N", 0.8333, 0.6667, 0.178], ["N", 0.8333, 0.1667, 0.178], ["Ga", 0.0, 0.5, 0.2193], ["Ga", 0.1667, 0.8333, 0.2193], ["Ga", 0.0, 0.0, 0.2193], ["Ga", 0.1667, 0.3333, 0.2193], ["Ga", 0.3333, 0.6667, 0.2193], ["Ga", 0.3333, 0.1667, 0.2193], ["Ga", 0.5, 0.5, 0.2193], ["Ga", 0.6667, 0.8333, 0.2193], ["Ga", 0.5, 0.0, 0.2193], ["Ga", 0.6667, 0.3333, 0.2193], ["Ga", 0.8333, 0.6667, 0.2193], ["Ga", 0.8333, 0.1667, 0.2193], ["N", 0.1667, 0.6667, 0.2328], ["N", 0.3333, 1.0, 0.2328], ["N", 0.1667, 0.1667, 0.2328], ["N", 0.3333, 0.5, 0.2328], ["N", 0.5, 0.8333, 0.2328], ["N", 0.5, 0.3333, 0.2328], ["N", 0.6667, 0.6667, 0.2328], ["N", 0.8333, 1.0, 0.2328], ["N", 0.6667, 0.1667, 0.2328], ["N", 0.8333, 0.5, 0.2328], ["N", 0.0, 0.8333, 0.2328], ["N", 1.0, 0.3333, 0.2328], ["H", 0.3333, 1.0, 0.2543], ["H", 0.1667, 0.1667, 0.2543], ["H", 0.3333, 0.5, 0.2543], ["H", 0.5, 0.8333, 0.2543], ["H", 0.6667, 0.6667, 0.2543], ["H", 0.6667, 0.1667, 0.2543], ["H", 0.8333, 0.5, 0.2543], ["H", 0.0, 0.8333, 0.2543], ["H", 1.0, 0.3333, 0.2543], ["O", 0.8617, 0.6749, 0.9604], ["Ge", 0.339, 0.3875, 0.6533], ["O", 0.5142, 0.5065, 0.8623], ["O", 0.082, 0.5926, 0.7555], ["O", 0.5358, 0.1419, 0.6856], ["O", 0.1709, 0.3528, 0.9629], ["Mg", 0.6265, 0.6919, 0.8845], ["Ge", 0.1607, 0.1424, 0.8819], ["Mg", 0.8618, 0.38, 0.7128], ["O", 0.4814, 0.6372, 0.9122], ["Ge", 0.8173, 0.7976, 0.7108], ["Ge", 0.6535, 0.5157, 0.8079], ["Mg", 0.8807, 0.538, 0.8824], ["O", 0.2596, 0.8531, 0.7416], ["O", 0.0311, 0.6906, 0.9092], ["Mg", 0.0542, 0.7739, 0.7521], ["Ge", 0.0251, 0.338, 0.8864], ["Mg", 0.1292, 0.1188, 0.8167], ["O", 0.7429, 0.2033, 0.8009], ["Mg", 0.4856, 0.7044, 0.7061], ["Ge", 0.7668, 0.0478, 0.8063], ["Ge", 0.8167, 0.9822, 0.6488], ["Ge", 0.8496, 0.0286, 0.8685], ["O", 0.9754, 0.4648, 0.6273], ["O", 0.3012, 0.6286, 0.7234], ["O", 0.8089, 0.5983, 0.8283], ["Ge", 0.5049, 0.66, 0.947], ["O", 0.7165, 0.8381, 0.6263], ["O", 0.5579, 0.3357, 0.8147], ["O", 0.7391, 0.6025, 0.8955], ["O", 0.0296, 0.3523, 0.9233], ["O", 0.0498, 0.7821, 0.7933], ["O", 0.0303, 0.6302, 0.6668], ["O", 0.3579, 0.1619, 0.7169], ["Mg", 0.1716, 0.8401, 0.8832], ["O", 0.6078, 0.8976, 0.8167], ["O", 0.6355, 0.6575, 0.7211], ["Ge", 0.7015, 0.1799, 0.7628], ["O", 0.0438, 0.4159, 0.6957], ["Ge", 0.4988, 0.3425, 0.9474], ["O", 0.3412, 0.8278, 0.8701], ["O", 0.7556, 0.0453, 0.677], ["O", 0.4762, 0.3364, 0.9114], ["O", 0.2354, 0.3405, 0.7281], ["Ge", 0.9869, 0.6504, 0.8174], ["Ge", 0.1512, 0.0621, 0.6545], ["O", 0.0089, 0.0265, 0.8591], ["Mg", 0.9587, 0.1082, 0.761], ["Ge", 0.3705, 0.4495, 0.7828], ["O", 0.4808, 0.5103, 0.6309], ["Mg", 0.4254, 0.9945, 0.7178], ["O", 0.7616, 0.1792, 0.7237], ["Ge", 0.8427, 0.4824, 0.6458], ["O", 0.6905, 0.3255, 0.6288], ["O", 0.0333, 0.314, 0.7653], ["Mg", 0.7432, 0.2676, 0.8439], ["O", 0.6871, 0.3677, 0.8707], ["O", 0.0946, 0.0604, 0.7429], ["O", 0.9112, 0.7298, 0.7244], ["O", 0.646, 0.3451, 0.9607], ["O", 0.7298, 0.5629, 0.7729], ["Mg", 0.4495, 0.72, 0.806], ["Ge", 0.236, 0.6508, 0.8616], ["O", 0.8189, 0.3709, 0.7561], ["O", 0.4991, 0.4978, 0.9625], ["O", 0.3364, 0.5824, 0.7744], ["O", 0.5282, 0.7548, 0.6668], ["O", 0.2622, 0.3256, 0.8065], ["Ge", 0.5966, 0.442, 0.8844], ["O", 0.1962, 0.0124, 0.8967], ["O", 0.0318, 0.0516, 0.9609], ["O", 0.9348, 0.0587, 0.8018], ["Ge", 0.5109, 0.2765, 0.6968], ["Mg", 0.6829, 0.1755, 0.656], ["O", 0.3506, 0.6537, 0.961], ["O", 0.1505, 0.302, 0.8687], ["O", 0.8009, 0.6117, 0.6325], ["Ge", 0.0278, 0.2079, 0.9437], ["O", 0.5233, 0.1055, 0.7559], ["Ge", 0.2044, 0.1729, 0.7181], ["O", 0.1564, 0.858, 0.9589], ["Ge", 0.1502, 0.8033, 0.6634], ["Ge", 0.9808, 0.4292, 0.7744], ["O", 0.3035, 0.4974, 0.6776], ["Ge", 0.2703, 0.7001, 0.7567], ["Mg", 0.3554, 0.9802, 0.7788], ["O", 0.2975, 0.6772, 0.6303], ["O", 0.4684, 0.3826, 0.6763], ["Mg", 0.1826, 0.5231, 0.9372], ["O", 0.9941, 0.018, 0.6345], ["O", 0.1283, 0.9355, 0.68], ["O", 0.1872, 0.3603, 0.6327], ["O", 0.6448, 0.4022, 0.7193], ["O", 0.5231, 0.1078, 0.8445], ["O", 0.2988, 0.184, 0.6341], ["O", 0.8658, 0.1658, 0.9603], ["Ge", 0.7168, 0.0113, 0.714], ["O", 0.3498, 0.8034, 0.7867], ["O", 0.2958, 0.0748, 0.8066], ["Mg", 0.1815, 0.0453, 0.9384], ["O", 0.3518, 0.1895, 0.9611], ["O", 0.8319, 0.9523, 0.7252], ["O", 0.0779, 0.6826, 0.8512], ["O", 0.9017, 0.1468, 0.8958], ["O", 0.3175, 0.8374, 0.6761], ["O", 0.8215, 0.1294, 0.63], ["Mg", 0.5441, 0.9415, 0.8537], ["Ge", 0.4274, 0.8154, 0.6512], ["O", 0.4551, 0.4099, 0.756], ["O", 0.1442, 0.186, 0.918], ["Mg", 0.3247, 0.42, 0.8462], ["O", 0.9766, 0.4891, 0.8085], ["O", 0.7921, 0.3807, 0.6759], ["O", 0.5412, 0.8948, 0.7182], ["O", 0.5257, 0.57, 0.8047], ["O", 0.7477, 0.043, 0.7665], ["O", 0.6878, 0.8799, 0.8735], ["O", 0.1775, 0.5423, 0.891], ["O", 0.3184, 0.6002, 0.8372], ["O", 0.7955, 0.1122, 0.8437], ["O", 0.8055, 0.8222, 0.6743], ["Mg", 0.1272, 0.4984, 0.6546], ["Ge", 0.201, 0.4545, 0.7098], ["O", 0.0473, 0.5639, 0.9603], ["Mg", 0.6508, 0.669, 0.65], ["O", 0.5177, 0.9759, 0.6324], ["Ge", 0.4232, 0.1764, 0.8317], ["Ge", 0.6245, 0.5141, 0.7428], ["O", 0.167, 0.1878, 0.6806], ["O", 0.9247, 0.3893, 0.8675], ["Ge", 0.0135, 0.6939, 0.9454], ["O", 0.1668, 0.8829, 0.6299], ["O", 0.6472, 0.8027, 0.9618], ["O", 0.3037, 0.2083, 0.8535]]}, "structure_after_r2scan": {"lattice_angstrom": [[9.567, 5.524, 0.0], [-9.567, 5.524, 0.0], [0.0, 0.0, 47.379]], "sites_fractional": [["Ga", 0.9933, 0.4925, 0.5897], ["Ga", 0.1623, 0.8313, 0.5925], ["Ga", 0.9934, 0.9962, 0.5924], ["Ga", 0.1641, 0.3315, 0.5937], ["Ga", 0.3252, 0.6623, 0.5919], ["Ga", 0.3265, 0.1628, 0.5946], ["Ga", 0.4926, 0.4966, 0.5923], ["Ga", 0.6672, 0.8318, 0.5892], ["Ga", 0.4991, 0.9938, 0.5936], ["Ga", 0.6633, 0.3272, 0.5914], ["Ga", 0.8256, 0.6558, 0.5935], ["Ga", 0.8306, 0.1615, 0.5925], ["N", 0.1602, 0.6649, 0.5783], ["N", 0.333, 0.9996, 0.5803], ["N", 0.1619, 0.1629, 0.5798], ["N", 0.3275, 0.4976, 0.5785], ["N", 0.4957, 0.8273, 0.5788], ["N", 0.493, 0.3282, 0.5801], ["N", 0.6622, 0.6596, 0.5788], ["N", 0.8334, 0.9985, 0.5772], ["N", 0.6626, 0.1589, 0.5786], ["N", 0.8283, 0.4956, 0.5773], ["N", 0.9919, 0.828, 0.58], ["N", 0.9983, 0.3269, 0.5785], ["Ga", 0.1659, 0.6669, 0.5373], ["Ga", 0.3341, 0.0009, 0.5383], ["Ga", 0.1662, 0.1666, 0.5381], ["Ga", 0.3324, 0.4997, 0.5375], ["Ga", 0.4991, 0.8329, 0.5374], ["Ga", 0.4987, 0.3324, 0.5381], ["Ga", 0.6665, 0.665, 0.5375], ["Ga", 0.8343, 0.0008, 0.5368], ["Ga", 0.6663, 0.1653, 0.5377], ["Ga", 0.8326, 0.5, 0.5369], ["Ga", 0.9982, 0.8324, 0.5381], ["Ga", 0.0001, 0.3318, 0.5375], ["N", 0.0, 0.5, 0.5239], ["N", 0.1667, 0.8333, 0.5239], ["N", 0.0, 0.0, 0.5239], ["N", 0.1667, 0.3333, 0.5239], ["N", 0.3333, 0.6667, 0.5239], ["N", 0.3333, 0.1667, 0.5239], ["N", 0.5, 0.5, 0.5239], ["N", 0.6667, 0.8333, 0.5239], ["N", 0.5, 0.0, 0.5239], ["N", 0.6667, 0.3333, 0.5239], ["N", 0.8333, 0.6667, 0.5239], ["N", 0.8333, 0.1667, 0.5239], ["Ga", 0.0, 0.5, 0.4826], ["Ga", 0.1667, 0.8333, 0.4826], ["Ga", 0.0, 0.0, 0.4826], ["Ga", 0.1667, 0.3333, 0.4826], ["Ga", 0.3333, 0.6667, 0.4826], ["Ga", 0.3333, 0.1667, 0.4826], ["Ga", 0.5, 0.5, 0.4826], ["Ga", 0.6667, 0.8333, 0.4826], ["Ga", 0.5, 0.0, 0.4826], ["Ga", 0.6667, 0.3333, 0.4826], ["Ga", 0.8333, 0.6667, 0.4826], ["Ga", 0.8333, 0.1667, 0.4826], ["N", 0.1667, 0.6667, 0.4691], ["N", 0.3333, 1.0, 0.4691], ["N", 0.1667, 0.1667, 0.4691], ["N", 0.3333, 0.5, 0.4691], ["N", 0.5, 0.8333, 0.4691], ["N", 0.5, 0.3333, 0.4691], ["N", 0.6667, 0.6667, 0.4691], ["N", 0.8333, 1.0, 0.4691], ["N", 0.6667, 0.1667, 0.4691], ["N", 0.8333, 0.5, 0.4691], ["N", 0.0, 0.8333, 0.4691], ["N", 1.0, 0.3333, 0.4691], ["Ga", 0.1667, 0.6667, 0.4277], ["Ga", 0.3333, 1.0, 0.4277], ["Ga", 0.1667, 0.1667, 0.4277], ["Ga", 0.3333, 0.5, 0.4277], ["Ga", 0.5, 0.8333, 0.4277], ["Ga", 0.5, 0.3333, 0.4277], ["Ga", 0.6667, 0.6667, 0.4277], ["Ga", 0.8333, 1.0, 0.4277], ["Ga", 0.6667, 0.1667, 0.4277], ["Ga", 0.8333, 0.5, 0.4277], ["Ga", 0.0, 0.8333, 0.4277], ["Ga", 1.0, 0.3333, 0.4277], ["N", 0.0, 0.5, 0.4142], ["N", 0.1667, 0.8333, 0.4142], ["N", 0.0, 0.0, 0.4142], ["N", 0.1667, 0.3333, 0.4142], ["N", 0.3333, 0.6667, 0.4142], ["N", 0.3333, 0.1667, 0.4142], ["N", 0.5, 0.5, 0.4142], ["N", 0.6667, 0.8333, 0.4142], ["N", 0.5, 0.0, 0.4142], ["N", 0.6667, 0.3333, 0.4142], ["N", 0.8333, 0.6667, 0.4142], ["N", 0.8333, 0.1667, 0.4142], ["Ga", 0.0, 0.5, 0.3729], ["Ga", 0.1667, 0.8333, 0.3729], ["Ga", 0.0, 0.0, 0.3729], ["Ga", 0.1667, 0.3333, 0.3729], ["Ga", 0.3333, 0.6667, 0.3729], ["Ga", 0.3333, 0.1667, 0.3729], ["Ga", 0.5, 0.5, 0.3729], ["Ga", 0.6667, 0.8333, 0.3729], ["Ga", 0.5, 0.0, 0.3729], ["Ga", 0.6667, 0.3333, 0.3729], ["Ga", 0.8333, 0.6667, 0.3729], ["Ga", 0.8333, 0.1667, 0.3729], ["N", 0.1667, 0.6667, 0.3594], ["N", 0.3333, 1.0, 0.3594], ["N", 0.1667, 0.1667, 0.3594], ["N", 0.3333, 0.5, 0.3594], ["N", 0.5, 0.8333, 0.3594], ["N", 0.5, 0.3333, 0.3594], ["N", 0.6667, 0.6667, 0.3594], ["N", 0.8333, 1.0, 0.3594], ["N", 0.6667, 0.1667, 0.3594], ["N", 0.8333, 0.5, 0.3594], ["N", 0.0, 0.8333, 0.3594], ["N", 1.0, 0.3333, 0.3594], ["H", 0.3333, 1.0, 0.3379], ["H", 0.1667, 0.1667, 0.3379], ["H", 0.3333, 0.5, 0.3379], ["H", 0.5, 0.8333, 0.3379], ["H", 0.6667, 0.6667, 0.3379], ["H", 0.6667, 0.1667, 0.3379], ["H", 0.8333, 0.5, 0.3379], ["H", 0.0, 0.8333, 0.3379], ["H", 1.0, 0.3333, 0.3379], ["Ga", 0.0065, 0.5075, 0.9985], ["Ga", 0.1687, 0.8398, 0.9986], ["Ga", 0.0036, 0.007, 0.9984], ["Ga", 0.1718, 0.3386, 0.0009], ["Ga", 0.336, 0.6681, 0.9995], ["Ga", 0.3367, 0.1745, 0.0003], ["Ga", 0.5041, 0.5032, 0.0024], ["Ga", 0.6724, 0.8351, 0.9994], ["Ga", 0.5053, 0.0043, 0.0061], ["Ga", 0.6708, 0.3398, 0.9989], ["Ga", 0.8393, 0.6713, 0.9987], ["Ga", 0.8439, 0.1698, 0.9976], ["N", 0.1738, 0.6754, 0.0129], ["N", 0.3369, 0.0052, 0.0126], ["N", 0.1712, 0.1713, 0.0142], ["N", 0.3387, 0.5055, 0.0145], ["N", 0.5032, 0.8358, 0.0133], ["N", 0.504, 0.3364, 0.0143], ["N", 0.6729, 0.6689, 0.0137], ["N", 0.8353, 0.0008, 0.0134], ["N", 0.6743, 0.172, 0.0119], ["N", 0.8383, 0.5031, 0.0128], ["N", 0.0043, 0.8402, 0.0131], ["N", 0.0035, 0.3407, 0.0134], ["Ga", 0.1673, 0.6676, 0.0542], ["Ga", 0.3316, 0.0002, 0.055], ["Ga", 0.1665, 0.1669, 0.0547], ["Ga", 0.3334, 0.5001, 0.0551], ["Ga", 0.5003, 0.8317, 0.0551], ["Ga", 0.5004, 0.3336, 0.0551], ["Ga", 0.6685, 0.6672, 0.0547], ["Ga", 0.8341, 0.0001, 0.0542], ["Ga", 0.6704, 0.1697, 0.0546], ["Ga", 0.8346, 0.501, 0.054], ["Ga", 1.0, 0.8346, 0.0541], ["Ga", 0.0003, 0.3348, 0.0542], ["N", 0.0, 0.5, 0.0683], ["N", 0.1667, 0.8333, 0.0683], ["N", 0.0, 0.0, 0.0683], ["N", 0.1667, 0.3333, 0.0683], ["N", 0.3333, 0.6667, 0.0683], ["N", 0.3333, 0.1667, 0.0683], ["N", 0.5, 0.5, 0.0683], ["N", 0.6667, 0.8333, 0.0683], ["N", 0.5, 0.0, 0.0683], ["N", 0.6667, 0.3333, 0.0683], ["N", 0.8333, 0.6667, 0.0683], ["N", 0.8333, 0.1667, 0.0683], ["Ga", 0.0, 0.5, 0.1096], ["Ga", 0.1667, 0.8333, 0.1096], ["Ga", 0.0, 0.0, 0.1096], ["Ga", 0.1667, 0.3333, 0.1096], ["Ga", 0.3333, 0.6667, 0.1096], ["Ga", 0.3333, 0.1667, 0.1096], ["Ga", 0.5, 0.5, 0.1096], ["Ga", 0.6667, 0.8333, 0.1096], ["Ga", 0.5, 0.0, 0.1096], ["Ga", 0.6667, 0.3333, 0.1096], ["Ga", 0.8333, 0.6667, 0.1096], ["Ga", 0.8333, 0.1667, 0.1096], ["N", 0.1667, 0.6667, 0.1231], ["N", 0.3333, 1.0, 0.1231], ["N", 0.1667, 0.1667, 0.1231], ["N", 0.3333, 0.5, 0.1231], ["N", 0.5, 0.8333, 0.1231], ["N", 0.5, 0.3333, 0.1231], ["N", 0.6667, 0.6667, 0.1231], ["N", 0.8333, 1.0, 0.1231], ["N", 0.6667, 0.1667, 0.1231], ["N", 0.8333, 0.5, 0.1231], ["N", 0.0, 0.8333, 0.1231], ["N", 1.0, 0.3333, 0.1231], ["Ga", 0.1667, 0.6667, 0.1645], ["Ga", 0.3333, 1.0, 0.1645], ["Ga", 0.1667, 0.1667, 0.1645], ["Ga", 0.3333, 0.5, 0.1645], ["Ga", 0.5, 0.8333, 0.1645], ["Ga", 0.5, 0.3333, 0.1645], ["Ga", 0.6667, 0.6667, 0.1645], ["Ga", 0.8333, 1.0, 0.1645], ["Ga", 0.6667, 0.1667, 0.1645], ["Ga", 0.8333, 0.5, 0.1645], ["Ga", 0.0, 0.8333, 0.1645], ["Ga", 1.0, 0.3333, 0.1645], ["N", 0.0, 0.5, 0.178], ["N", 0.1667, 0.8333, 0.178], ["N", 0.0, 0.0, 0.178], ["N", 0.1667, 0.3333, 0.178], ["N", 0.3333, 0.6667, 0.178], ["N", 0.3333, 0.1667, 0.178], ["N", 0.5, 0.5, 0.178], ["N", 0.6667, 0.8333, 0.178], ["N", 0.5, 0.0, 0.178], ["N", 0.6667, 0.3333, 0.178], ["N", 0.8333, 0.6667, 0.178], ["N", 0.8333, 0.1667, 0.178], ["Ga", 0.0, 0.5, 0.2193], ["Ga", 0.1667, 0.8333, 0.2193], ["Ga", 0.0, 0.0, 0.2193], ["Ga", 0.1667, 0.3333, 0.2193], ["Ga", 0.3333, 0.6667, 0.2193], ["Ga", 0.3333, 0.1667, 0.2193], ["Ga", 0.5, 0.5, 0.2193], ["Ga", 0.6667, 0.8333, 0.2193], ["Ga", 0.5, 0.0, 0.2193], ["Ga", 0.6667, 0.3333, 0.2193], ["Ga", 0.8333, 0.6667, 0.2193], ["Ga", 0.8333, 0.1667, 0.2193], ["N", 0.1667, 0.6667, 0.2328], ["N", 0.3333, 1.0, 0.2328], ["N", 0.1667, 0.1667, 0.2328], ["N", 0.3333, 0.5, 0.2328], ["N", 0.5, 0.8333, 0.2328], ["N", 0.5, 0.3333, 0.2328], ["N", 0.6667, 0.6667, 0.2328], ["N", 0.8333, 1.0, 0.2328], ["N", 0.6667, 0.1667, 0.2328], ["N", 0.8333, 0.5, 0.2328], ["N", 0.0, 0.8333, 0.2328], ["N", 1.0, 0.3333, 0.2328], ["H", 0.3333, 1.0, 0.2543], ["H", 0.1667, 0.1667, 0.2543], ["H", 0.3333, 0.5, 0.2543], ["H", 0.5, 0.8333, 0.2543], ["H", 0.6667, 0.6667, 0.2543], ["H", 0.6667, 0.1667, 0.2543], ["H", 0.8333, 0.5, 0.2543], ["H", 0.0, 0.8333, 0.2543], ["H", 1.0, 0.3333, 0.2543], ["O", 0.8621, 0.6746, 0.9605], ["Ge", 0.3352, 0.3883, 0.6537], ["O", 0.5246, 0.5066, 0.8611], ["O", 0.0659, 0.583, 0.7566], ["O", 0.5245, 0.137, 0.6858], ["O", 0.1706, 0.3505, 0.963], ["Mg", 0.6366, 0.6885, 0.8843], ["Ge", 0.1674, 0.1442, 0.8814], ["Mg", 0.852, 0.378, 0.7136], ["O", 0.4883, 0.6394, 0.9114], ["Ge", 0.8103, 0.7953, 0.711], ["Ge", 0.6386, 0.5104, 0.8089], ["Mg", 0.8867, 0.5328, 0.8825], ["O", 0.2468, 0.8424, 0.7422], ["O", 0.0324, 0.6898, 0.9094], ["Mg", 0.0434, 0.7701, 0.7527], ["Ge", 0.0261, 0.3308, 0.8863], ["Mg", 0.1127, 0.0987, 0.815], ["O", 0.7305, 0.1918, 0.8004], ["Mg", 0.4741, 0.6973, 0.7066], ["Ge", 0.754, 0.0357, 0.8052], ["Ge", 0.8107, 0.9786, 0.6496], ["Ge", 0.8541, 0.025, 0.8662], ["O", 0.9703, 0.4617, 0.6276], ["O", 0.2913, 0.6177, 0.7249], ["O", 0.796, 0.6019, 0.8284], ["Ge", 0.5055, 0.6588, 0.9463], ["O", 0.71, 0.8355, 0.6267], ["O", 0.5499, 0.3293, 0.8143], ["O", 0.7427, 0.5941, 0.8964], ["O", 0.0262, 0.3442, 0.9232], ["O", 0.0412, 0.7788, 0.7941], ["O", 0.0256, 0.6265, 0.6672], ["O", 0.3449, 0.1551, 0.7176], ["Mg", 0.1671, 0.8362, 0.8821], ["O", 0.5959, 0.8869, 0.8163], ["O", 0.6282, 0.6558, 0.7209], ["Ge", 0.6877, 0.1723, 0.7625], ["O", 0.0341, 0.4118, 0.6962], ["Ge", 0.5012, 0.3422, 0.9469], ["O", 0.335, 0.8217, 0.8691], ["O", 0.7444, 0.0396, 0.6772], ["O", 0.4803, 0.3335, 0.9109], ["O", 0.2039, 0.3197, 0.7294], ["Ge", 0.9717, 0.6456, 0.8179], ["Ge", 0.1451, 0.0585, 0.6548], ["O", 0.0185, 0.0314, 0.8567], ["Mg", 0.9448, 0.0981, 0.7603], ["Ge", 0.35, 0.4358, 0.7826], ["O", 0.478, 0.5092, 0.6313], ["Mg", 0.4125, 0.9852, 0.7185], ["O", 0.7487, 0.175, 0.7233], ["Ge", 0.8372, 0.4791, 0.6462], ["O", 0.6865, 0.3225, 0.6289], ["O", 0.0123, 0.3018, 0.7674], ["Mg", 0.7463, 0.2639, 0.8428], ["O", 0.6926, 0.3636, 0.87], ["O", 0.0822, 0.0452, 0.7438], ["O", 0.9019, 0.7244, 0.7244], ["O", 0.6475, 0.3451, 0.9608], ["O", 0.7129, 0.5579, 0.7736], ["Mg", 0.4354, 0.708, 0.8063], ["Ge", 0.2299, 0.6432, 0.862], ["O", 0.8028, 0.3641, 0.7565], ["O", 0.4999, 0.4965, 0.962], ["O", 0.3062, 0.5636, 0.7766], ["O", 0.5218, 0.7487, 0.6673], ["O", 0.2507, 0.3076, 0.8064], ["Ge", 0.6014, 0.437, 0.8836], ["O", 0.1941, 0.0082, 0.896], ["O", 0.0345, 0.0482, 0.9609], ["O", 0.9174, 0.038, 0.8004], ["Ge", 0.4981, 0.2695, 0.6977], ["Mg", 0.6752, 0.173, 0.657], ["O", 0.3499, 0.6502, 0.9605], ["O", 0.1585, 0.3039, 0.8695], ["O", 0.7973, 0.6096, 0.6327], ["Ge", 0.0303, 0.2039, 0.9436], ["O", 0.5088, 0.0969, 0.7561], ["Ge", 0.1879, 0.1589, 0.7185], ["O", 0.1573, 0.856, 0.9592], ["Ge", 0.1466, 0.7991, 0.6635], ["Ge", 0.9623, 0.4198, 0.7754], ["O", 0.2946, 0.4913, 0.6787], ["Ge", 0.2543, 0.6887, 0.7577], ["Mg", 0.3441, 0.9705, 0.7799], ["O", 0.2948, 0.6744, 0.6303], ["O", 0.4572, 0.3762, 0.6769], ["Mg", 0.1782, 0.5184, 0.9369], ["O", 0.9889, 0.013, 0.6345], ["O", 0.1263, 0.9319, 0.6799], ["O", 0.1843, 0.359, 0.6329], ["O", 0.632, 0.3972, 0.7198], ["O", 0.5228, 0.1045, 0.8447], ["O", 0.2927, 0.1791, 0.6344], ["O", 0.8678, 0.1603, 0.9605], ["Ge", 0.7055, 0.0065, 0.7144], ["O", 0.3378, 0.7934, 0.7873], ["O", 0.2869, 0.0634, 0.8089], ["Mg", 0.1838, 0.0428, 0.9377], ["O", 0.354, 0.1892, 0.9609], ["O", 0.8253, 0.9512, 0.7249], ["O", 0.0648, 0.674, 0.8516], ["O", 0.9049, 0.1398, 0.8941], ["O", 0.3125, 0.831, 0.6765], ["O", 0.8186, 0.1266, 0.6305], ["Mg", 0.5398, 0.9371, 0.8531], ["Ge", 0.4237, 0.8117, 0.6515], ["O", 0.4377, 0.4138, 0.7537], ["O", 0.1476, 0.1837, 0.918], ["Mg", 0.3298, 0.4153, 0.8457], ["O", 0.9509, 0.4793, 0.8093], ["O", 0.7842, 0.3789, 0.6764], ["O", 0.5301, 0.8881, 0.7181], ["O", 0.504, 0.5557, 0.8051], ["O", 0.7315, 0.0325, 0.7654], ["O", 0.6971, 0.8735, 0.872], ["O", 0.1746, 0.5408, 0.8921], ["O", 0.31, 0.5893, 0.838], ["O", 0.7923, 0.1049, 0.8423], ["O", 0.803, 0.8228, 0.6743], ["Mg", 0.1189, 0.494, 0.6556], ["Ge", 0.189, 0.4451, 0.7107], ["O", 0.045, 0.5607, 0.9604], ["Mg", 0.6476, 0.6678, 0.6506], ["O", 0.5126, 0.9725, 0.6327], ["Ge", 0.4206, 0.1717, 0.8325], ["Ge", 0.6124, 0.511, 0.743], ["O", 0.1515, 0.1767, 0.6813], ["O", 0.9277, 0.3823, 0.8669], ["Ge", 0.0136, 0.6927, 0.9455], ["O", 0.1636, 0.8763, 0.6299], ["O", 0.6462, 0.8007, 0.9618], ["O", 0.3207, 0.2176, 0.8562]]}, "definitions": "The barrier for holes is the channel's valence edge less the insulator's, and that for electrons is the insulator's conduction edge less the channel's. By our own rule, the glass's valence edge passes over one filled level for every 20 anions, which in oxides usually puts it 0.2 to 0.7 eV under the highest, and with nitrogen can put it further. Its conduction edge passes over up to as many empty levels that are spread over fewer than ten atoms.", "notes_on_the_results": {"known_limit": "Against 12 measured cases on GaN and SiC, ten of this method's conduction edges were within about 0.8 eV, as often high as low. MgO's was about 3 eV too low, and that of an oxide of Al and Ti 1.5 eV too high. So a change in the barrier for electrons between insulators was no better than predicting none. "}, "run_times": ["r²SCAN and HSE06 on the channel's crystal (4 atoms): 11 s on 16 vCPUs (Intel Xeon).", "melt, quench and vibrations of the glass with PET-MAD, 6 runs (117 atoms): 1,031 to 1,097 s each on 4 vCPUs (Intel Xeon).", "r²SCAN relaxation of the glass in the DFT code, 6 runs (117 atoms): 153 to 381 s each on 16 vCPUs (AMD EPYC, Intel Xeon).", "levels of the glass in the DFT code, once with HSE06 and twice with dielectric-dependent PBE0, 6 runs (117 atoms): 289 to 491 s each on 16 vCPUs (AMD EPYC).", "melt and quench of the insulator on the channel with PET-MAD, 10 runs (302 atoms): 1,210 to 2,811 s each on 16 vCPUs (AMD EPYC).", "r²SCAN relaxation of the stack in the DFT code, 10 runs (392 atoms): 308 to 694 s each on 16 vCPUs (AMD EPYC, Intel Xeon)."]}